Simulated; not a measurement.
{"material": "amorphous C₈₀H₂₀ at 2.796 g/cm³", "family": "covalent amorphous films", "design": {"base": "C", "second": "H", "second_percent": 20, "third": null, "third_percent": 0, "fourth": null, "fourth_percent": 0, "packing": 92}, "nominal_atomic_percent": {"C": 80.0, "H": 20.0}, "method": "One cell of this glass, which learned potentials quenched from the melt and DFT then relaxed. One cell's values scatter about the glass's. Springs hindered gas molecules from forming while it was hot, and where there is Si they also hinder any O from bonding to C or H. The density is an input. So fast a quench leaves far more dangling bonds than a real film has, and the composition may really crystallise or unmix. VASP then calculated the cells in r²SCAN+rVV10 at one k-point, without spin. A cell counts as relaxed if no force is over 0.15 eV/Å. A learned potential proposes how the ions follow a strain or a field, and directions in which it slides are pinned. That can leave one cell's modulus a fifth too high. The moduli are Voigt's averages, an upper bound. Neighbours are counted within 0.4 Å of the sum of their covalent radii but not across four-membered rings, and their means are over the atoms other than hydrogen. The mean bond length averages each kind of bond's median, and leaves out bonds to hydrogen. The formation energy is from the elements' crystals and molecules, whose runs had their own cutoff and k-meshes, with no correction. The electrons' responses are plain r²SCAN's. The spectrum is of independent electrons on a finer mesh, with the empty bands raised by HSE06's shift. The index is at 633 nm, from ε∞ in a finite field, with that spectrum's dispersion. A defect's absorption can pull a cell's index below √ε∞.", "check_against_measurements": {"summary": "Against measurements on deposited films, at their measured densities, this method's mean error, and its root-mean-square error in a change, were: Young's modulus 15% high and 31% (9 cases, and 4 with no value); index 31% high and 76% (10 cases, and 7 with no value); dielectric constant κ 4% low and 23% (13 cases, and 1 with no value). Over amorphous materials of all sorts, they were 1% high and 2% for 50 bond lengths, and 1% high and 13% for 53 coordination numbers. The index did no better than predicting no change. No formation energy or thermal conductivity was compared.", "properties": {"Young's modulus": {"bar": "missed, with an error in a change of 31%, against a bar of 22% and 143% for predicting no change", "least_change_taken_as_resolved": "37%"}, "dielectric constant κ": {"bar": "missed, with an error in a change of 23%, against a bar of 15% and 40% for predicting no change", "least_change_taken_as_resolved": "27%"}, "mean bond length": {"bar": "missed, with an error in a change of 2.7% among films, against a bar of 2% and 22% for predicting no change", "least_change_taken_as_resolved": "4%"}, "mean coordination number": {"bar": "missed, with an error in a change of 13% (15% among films), against a bar of 10% and 69% for predicting no change", "least_change_taken_as_resolved": "17%"}}, "failed": {"refractive index": "an error in a change of 76%, against a bar of 3.5% and 18% for predicting no change"}}, "atoms_in_the_cell": {"C": 91, "H": 22}, "density_g_per_cm3": 2.796, "youngs_modulus_gpa": 556.604, "mean_coordination": 3.582, "mean_bond_length_angstrom": 1.504, "formation_energy_ev_per_atom": 0.399, "pressure_gpa": 17.493, "bulk_modulus_gpa": 315.198, "shear_modulus_gpa": 230.825, "hse06_gap_between_levels_at_gamma_ev": 0.964, "failures": ["It gave no response to a field. Its ε∞ was very uneven or far too large, as a level in the gap can make it, and is left out."], "structure_from_the_learned_potential": {"cubic_cell_side_angstrom": 8.717, "positions_angstrom": {"C": [[1.224, 4.955, 7.465], [4.138, 2.469, 5.069], [4.32, 7.347, 0.734], [5.121, 6.857, 7.351], [1.473, 7.733, 6.878], [0.576, 8.015, 7.879], [5.135, 3.117, 5.917], [7.11, 4.517, 7.249], [6.321, 6.943, 3.925], [6.523, 2.536, 5.685], [2.056, 5.275, 8.45], [0.349, 2.605, 2.281], [1.727, 4.153, 1.181], [1.479, 1.479, 8.233], [3.347, 7.663, 2.922], [6.459, 6.013, 0.522], [2.852, 0.331, 4.916], [5.283, 6.715, 8.687], [5.274, 1.273, 1.272], [6.454, 2.115, 0.986], [5.44, 0.226, 2.297], [6.039, 5.248, 6.444], [0.986, 4.881, 3.373], [7.2, 3.141, 4.448], [0.272, 1.253, 2.312], [0.795, 3.31, 3.56], [2.773, 3.173, 5.184], [7.995, 7.457, 7.863], [4.47, 5.166, 3.428], [3.817, 6.894, 6.717], [1.583, 5.456, 4.59], [2.208, 7.854, 2.242], [8.097, 4.509, 1.002], [1.683, 7.024, 4.46], [8.682, 7.072, 2.501], [7.455, 7.089, 0.401], [6.941, 4.574, 0.012], [5.269, 4.228, 1.57], [1.969, 4.87, 2.32], [7.401, 4.828, 2.415], [0.445, 3.416, 0.977], [4.086, 1.658, 0.829], [8.598, 3.174, 4.714], [8.369, 5.758, 3.129], [6.138, 6.79, 6.368], [3.012, 1.833, 1.714], [4.06, 0.986, 5.436], [0.953, 7.462, 5.644], [2.936, 4.228, 0.314], [7.416, 1.266, 0.21], [1.022, 0.219, 0.216], [5.256, 3.775, 3.062], [3.209, 7.946, 0.084], [5.432, 6.314, 2.873], [4.138, 5.322, 4.869], [8.032, 2.045, 7.801], [6.696, 3.813, 3.391], [2.796, 4.728, 5.178], [2.15, 8.237, 0.891], [3.928, 4.654, 1.269], [2.3, 1.582, 7.114], [4.608, 7.575, 2.203], [5.122, 4.596, 5.748], [6.167, 5.502, 1.873], [3.078, 7.596, 4.403], [3.195, 2.29, 2.956], [7.451, 3.071, 6.774], [3.357, 5.083, 2.428], [5.482, 7.448, 5.082], [5.355, 0.356, 4.993], [4.089, 6.835, 5.22], [7.79, 0.318, 5.163], [0.946, 0.508, 3.353], [0.024, 3.288, 6.047], [7.476, 7.205, 6.642], [2.094, 2.567, 3.96], [7.639, 6.326, 4.404], [4.539, 2.41, 3.589], [1.838, 1.107, 4.189], [8.199, 7.492, 5.419], [1.069, 3.549, 7.076], [2.955, 7.976, 7.246], [3.123, 0.559, 6.511], [6.522, 0.944, 5.747], [1.058, 7.742, 3.192], [0.595, 2.665, 8.317], [8.525, 0.484, 1.114], [2.168, 2.789, 6.474], [8.103, 7.74, 1.463], [5.967, 3.496, 0.469], [5.449, 1.058, 3.569]], "H": [[6.465, 8.613, 2.149], [6.382, 0.699, 6.797], [2.1, 6.258, 0.148], [6.903, 2.325, 1.957], [2.704, 4.918, 6.232], [8.379, 1.281, 7.114], [6.822, 0.471, 8.488], [2.039, 1.848, 1.307], [8.656, 0.857, 5.509], [6.454, 1.455, 3.531], [3.158, 3.475, 8.294], [3.993, 2.105, 8.576], [8.64, 5.434, 0.828], [5.265, 3.355, 8.381], [7.777, 0.504, 4.104], [0.813, 5.322, 5.329], [4.858, 2.862, 6.943], [3.347, 5.981, 7.05], [0.653, 5.739, 7.032], [6.716, 7.816, 3.446], [7.488, 5.465, 5.034], [7.966, 5.121, 7.015]]}}, "structure_relaxed_by_dft": {"cubic_cell_side_angstrom": 8.717, "positions_angstrom": {"C": [[1.15, 4.955, 7.438], [4.145, 2.476, 5.034], [4.41, 7.35, 0.703], [5.2, 6.527, 7.274], [1.497, 7.747, 6.856], [0.582, 8.049, 7.864], [5.158, 3.088, 5.882], [6.999, 4.514, 7.316], [6.323, 6.959, 3.951], [6.534, 2.539, 5.66], [1.512, 5.359, 8.638], [0.41, 2.597, 2.263], [1.746, 4.34, 0.967], [1.496, 1.448, 8.215], [3.386, 7.669, 2.931], [6.482, 5.977, 0.56], [2.874, 0.323, 4.906], [5.313, 6.65, 8.706], [5.291, 1.245, 1.238], [6.484, 2.077, 0.988], [5.456, 0.221, 2.291], [5.688, 5.139, 6.83], [1.008, 4.885, 3.349], [7.212, 3.142, 4.444], [0.292, 1.249, 2.318], [0.828, 3.316, 3.555], [2.783, 3.172, 5.162], [8.029, 7.422, 7.888], [4.469, 5.152, 3.453], [3.821, 6.793, 6.728], [1.599, 5.459, 4.563], [2.252, 7.832, 2.252], [8.108, 4.463, 1.062], [1.695, 7.015, 4.449], [8.701, 7.056, 2.501], [7.503, 7.054, 0.395], [6.979, 4.546, 0.073], [5.321, 4.211, 1.6], [2.005, 4.93, 2.29], [7.404, 4.804, 2.457], [0.486, 3.402, 0.967], [4.106, 1.629, 0.787], [8.609, 3.194, 4.718], [8.371, 5.742, 3.159], [6.113, 7.253, 6.411], [3.026, 1.794, 1.687], [4.078, 1.008, 5.4], [0.967, 7.476, 5.638], [3.084, 4.047, 0.405], [7.445, 1.237, 0.199], [1.067, 0.195, 0.228], [5.261, 3.768, 3.08], [3.255, 7.944, 0.063], [5.434, 6.316, 2.897], [4.134, 5.318, 4.893], [8.021, 2.042, 7.78], [6.701, 3.815, 3.412], [2.787, 4.726, 5.173], [2.205, 8.217, 0.887], [3.962, 4.528, 1.285], [2.324, 1.567, 7.08], [4.654, 7.573, 2.205], [5.077, 4.574, 5.807], [6.179, 5.49, 1.909], [3.092, 7.587, 4.405], [3.204, 2.298, 2.912], [7.421, 3.102, 6.778], [3.344, 5.007, 2.463], [5.472, 7.536, 5.093], [5.363, 0.409, 4.941], [4.097, 6.827, 5.239], [7.803, 0.349, 5.133], [0.95, 0.496, 3.377], [0.001, 3.326, 6.055], [7.428, 7.285, 6.621], [2.107, 2.562, 3.94], [7.633, 6.342, 4.442], [4.549, 2.415, 3.554], [1.839, 1.094, 4.197], [8.204, 7.544, 5.403], [1.057, 3.526, 7.074], [3.025, 7.954, 7.249], [3.156, 0.538, 6.469], [6.53, 0.981, 5.713], [1.093, 7.724, 3.189], [0.603, 2.643, 8.296], [8.567, 0.471, 1.109], [2.19, 2.779, 6.469], [8.132, 7.74, 1.478], [6.01, 3.466, 0.507], [5.462, 1.085, 3.542]], "H": [[6.487, 8.616, 2.133], [6.377, 0.735, 6.761], [1.622, 6.39, 0.189], [6.93, 2.262, 1.967], [2.655, 4.909, 6.226], [8.36, 1.31, 7.062], [6.849, 0.435, 8.487], [2.051, 1.773, 1.267], [8.663, 0.902, 5.473], [6.463, 1.494, 3.498], [3.252, 3.676, 8.127], [4.042, 2.154, 8.57], [8.622, 5.401, 0.919], [5.306, 3.331, 8.411], [7.776, 0.55, 4.071], [0.802, 5.297, 5.274], [4.876, 2.798, 6.903], [3.241, 5.941, 7.044], [0.859, 5.703, 6.739], [6.731, 7.811, 3.441], [7.459, 5.507, 5.112], [7.742, 5.22, 6.949]]}}, "run_times": ["melt and quenches on learned NEPs in LAMMPS, and an anneal on PET-MAD-S 1.6, 6 runs (113 to 119 atoms): 4,083 to 4,361 s each on 4 vCPUs (Intel Xeon).", "r²SCAN+rVV10 relaxation in VASP, 6 runs (113 to 119 atoms): 299 to 3,768 s each on 16 vCPUs (AMD EPYC).", "r²SCAN response to a field in VASP, with no result, 3 runs: 25 to 49 s each on 16 vCPUs (Intel Xeon).", "r²SCAN+rVV10 elastic constants in VASP, 6 runs (113 to 119 atoms): 377 to 1,240 s each on 16 vCPUs (AMD EPYC, Intel Xeon).", "HSE06 levels in VASP, 4 runs (113 to 119 atoms): 72 to 597 s each on 16 vCPUs (AMD EPYC, Intel Xeon).", "r²SCAN optical spectrum in VASP, 4 runs (113 to 119 atoms): 299 to 668 s each on 16 vCPUs (AMD EPYC, Intel Xeon).", "r²SCAN response to a field in VASP (113 atoms): 1,579 s on 16 vCPUs (AMD EPYC).", "r²SCAN+rVV10 force constants in VASP (113 atoms): 243 s on 16 vCPUs (Intel Xeon)."]}